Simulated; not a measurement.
{"formula": "ScPtCu", "space_group": "Cmcm", "property": "plasma frequency and Fermi velocity", "method": {"name": "r²SCAN", "program": "The DFT code and BoltzTraP2 26.3.1", "known_error": "In our tests on 28 metals, its plasma frequencies missed the measured ones by 13% in the median and were mostly too high, most of all in the magnets Fe and FeSn, at 1.7 and 2.6 times the measured."}, "notes": ["BoltzTraP2 interpolated the bands from 888 irreducible k-points. The sums over the Fermi surface are at 300 K, without spin–orbit coupling. The plasma frequency is Drude's, unscreened. All electrons are taken to have one mean free path λ, which isn't calculated. Correlations that make electrons heavier are left out."], "structure": {"cell": {"a": 4.77, "b": 7.714, "c": 5.326}, "sites": [["Sc", "4c", 0, 0.3465, 0.25], ["Pt", "4c", 0, 0.6943, 0.25], ["Cu", "4a", 0, 0, 0]], "relaxed_in": "r²SCAN", "starting_structure": "a calculated one from the Alexandria database"}, "values": {"plasma_frequency_eV": 4.63, "rms_fermi_velocity_1e5_m_per_s": 5.65, "resistivity_times_mean_free_path_1e-16_ohm_m2": 14.4, "lowest_plasma_frequency_eV": 4.14, "highest_plasma_frequency_eV": 5.17, "resistivity_times_mean_free_path_along_best_axis_1e-16_ohm_m2": 11.4, "resistivity_times_mean_free_path_along_worst_axis_1e-16_ohm_m2": 19.3}, "ground_state": {"method": "r²SCAN", "program": "dft", "energy_above_hull_meV_per_atom": 120, "magnetic_order": "none"}, "notes_on_the_results": {"notes": ["The plasma frequency is 5.17 eV along b, 4.51 along a and 4.14 along c, with a root mean square of 4.63. On their own k-mesh, these sums have 0.42 states per eV and atom at the Fermi level.", "The resistivity times λ is 11.4 × 10⁻¹⁶ Ω m² along b, 14.7 along a and 19.3 along c, with a harmonic mean of 14.4."]}, "run_times": {"this_property": ["r²SCAN single point with band energies (6 atoms, 480 k-points, bands at 138 k-points): 17 s on 4 vCPUs (AMD EPYC).", "r²SCAN single point with band energies, 4 runs (6 atoms, 480 k-points): from 9 s to 12 s (both of those: bands at 320 k-points) on 16 vCPUs (AMD EPYC), summing to 43 s.", "BoltzTraP2, band interpolation and Boltzmann transport, 3 runs (6 atoms, 4 bands): from 7 s (138 irreducible k-points) to 8 s (888 irreducible k-points) on 4 vCPUs (Intel Xeon), summing to 23 s.", "Together these used 14 vCPU-minutes."]}}